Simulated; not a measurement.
{"formula": "La3Ga2Al9", "space_group": "Immm", "property": "plasma frequency and Fermi velocity", "method": {"name": "r²SCAN", "program": "The DFT code and BoltzTraP2 26.3.1", "known_error": "In our tests on 28 metals, its plasma frequencies missed the measured ones by 13% in the median and were mostly too high, most of all in the magnets Fe and FeSn, at 1.7 and 2.6 times the measured."}, "notes": ["BoltzTraP2 interpolated the bands from 5940 irreducible k-points. The sums over the Fermi surface are at 300 K, without spin–orbit coupling. The plasma frequency is Drude's, unscreened. All electrons are taken to have one mean free path λ, which isn't calculated. Correlations that make electrons heavier are left out."], "structure": {"cell": {"a": 4.481, "b": 10.078, "c": 13.006}, "sites": [["La", "2a", 0, 0, 0], ["La", "4i", 0, 0, 0.3176], ["Ga", "4h", 0, 0.2162, 0.5], ["Al", "2d", 0.5, 0, 0.5], ["Al", "8l", 0, 0.2722, 0.1396], ["Al", "8l", 0, 0.3677, 0.3364]], "relaxed_in": "r²SCAN", "starting_structure": "a calculated one from the Alexandria database"}, "values": {"plasma_frequency_eV": 3.93, "rms_fermi_velocity_1e5_m_per_s": 6.8, "resistivity_times_mean_free_path_1e-16_ohm_m2": 23.1, "lowest_plasma_frequency_eV": 3.72, "highest_plasma_frequency_eV": 4.05, "resistivity_times_mean_free_path_along_best_axis_1e-16_ohm_m2": 21.5, "resistivity_times_mean_free_path_along_worst_axis_1e-16_ohm_m2": 24.6}, "ground_state": {"method": "r²SCAN", "program": "dft", "energy_above_hull_meV_per_atom": 48, "magnetic_order": "none"}, "notes_on_the_results": {"notes": ["The plasma frequency is 4.05 eV along c, 4.01 along a and 3.72 along b, with a root mean square of 3.93. On their own k-mesh, these sums have 0.27 states per eV and atom at the Fermi level.", "The resistivity times λ is 21.5 × 10⁻¹⁶ Ω m² along a, 23.4 along c and 24.6 along b, with a harmonic mean of 23.1."]}, "run_times": {"this_property": ["r²SCAN single point with band energies, 15 runs (14 atoms, 160 k-points): from 8 s (bands at 54 k-points) to 47 s (bands at 1,485 k-points) on 16 vCPUs (AMD EPYC), summing to 6.9 min.", "BoltzTraP2, band interpolation and Boltzmann transport, 5 runs (14 atoms): from 5 s (6 bands, 54 irreducible k-points) to 50 s (7 bands, 2,236 irreducible k-points) on 4 vCPUs (AMD EPYC), summing to 74 s.", "BoltzTraP2, band interpolation and Boltzmann transport (14 atoms, 7 bands, 5,940 irreducible k-points): 2.7 min on 32 vCPUs (AMD EPYC).", "Together these used 3.4 vCPU-hours."]}}